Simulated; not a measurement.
{"formula": "La2Rh3CuGe4", "space_group": "P-4m2", "property": "optical response and colour of a metal", "method": {"name": "r²SCAN", "program": "dft", "known_error": "In our tests on 21 metals, its reflectance near 633 nm missed the measured one by 4 percentage points in the median, but by 19 to 28 in copper, TiN and AuAl₂, and in an earlier test by 38 in VN."}, "notes": ["The spectrum is that of independent particles, without local fields or spin–orbit coupling. The free electrons' damping isn't calculated, but taken as 0.1 eV. The transitions between bands are smeared by 0.1 eV, and their lifetimes, which would smooth peaks and dips, are left out.", "A reflectance is a flat surface's at normal incidence, and the colour is that of its mirror reflection in daylight. They and ε are means over polarisations. The film is free-standing and has that mean ε, and the sunlight is AM1.5G. The sphere is far smaller than the wavelength, and a value for a range is a mean over photon energy.", "r²SCAN misplaces the f levels of La, so the transitions from or to them are unreliable.", "The lowest plasmon is taken as the first energy at which ε₁ rises through zero with an ε₂ under 2, or under 5 if that zero is sharp. The strongest peak of energy loss can lie far higher. Over 8 eV ε₁ often grazes zero, so the plasmon can be many eV wide, and another zero could have counted. Its energy hasn't been tested against measurement."], "structure": {"cell": {"a": 4.346, "c": 9.867}, "sites": [["La", "2g", 0, 0.5, 0.2515], ["Rh", "1a", 0, 0, 0], ["Rh", "2g", 0, 0.5, 0.6237], ["Cu", "1b", 0.5, 0.5, 0], ["Ge", "1c", 0.5, 0.5, 0.5], ["Ge", "1d", 0, 0, 0.5], ["Ge", "2g", 0, 0.5, 0.8734]], "relaxed_in": "r²SCAN", "starting_structure": "a calculated one from the Alexandria database"}, "values": {"unscreened_plasma_energy_of_free_electrons_eV": 4.18, "least_unscreened_plasma_energy_over_polarisations_eV": 2.55, "polarisation_of_plasmon_and_onset": "across c", "lowest_plasmon_eV": 15.27, "interband_onset_eV": null, "reflectance_percent": {"450 nm": 42, "550 nm": 45, "633 nm": 52, "650 nm": 54}, "permittivity_at_633_nm": {"ε1": -3.7, "ε2": 10}, "interband_ε2": {"0.5 eV": 98, "0.75 eV": 57, "1 eV": 31, "1.25 eV": 24, "1.5 eV": 16, "2 eV": 9.9, "3 eV": 8.6, "5 eV": 8.4}, "plasmonic_quality_−ε1/ε2_at_633_nm": 0.37, "colour_CIELAB": {"L*": 73, "a*": 3, "b*": 5, "C*": 6}, "sunlight_absorbed_by_an_opaque_piece_percent": 40, "daylight_through_a_10_nm_film_percent": 40, "width_of_hyperbolic_range_eV": 0.0, "absorption_of_a_small_sphere_in_water_um2_per_um3": {"400 to 700 nm": 24, "700 to 1350 nm": 6.1}, "mean_interband_ε2_from_800_to_2500_nm": 41}, "ground_state": {"method": "r²SCAN", "program": "dft", "energy_above_hull_meV_per_atom": 63, "magnetic_order": "none"}, "notes_on_the_results": {"notes": ["The free electrons' plasma energy is 4.18 eV (4.8 across c and 2.6 along c). The plasmon is given for light polarised across c, where the crystal conducts best. That polarisation's ε₁ first rises through zero at 2.41 eV, but with an ε₂ of 9.8 that is too damped to count as a plasmon. The lowest zero that is sharp, or has little loss, is the plasmon at 15.27 eV.", "For light polarised across c, the ε₂ of the transitions between bands is already over 1 at 0.3 eV, the lowest energy that is looked at, so no onset is given. A clear window, in which it stays under 1 just above the plasmon, is looked for only where the plasmon lies under 5 eV.", "At 633 nm, depending on the polarisation, it reflects 51% across c and 54% along c, a contrast of 3 points.", "The absorption of a small sphere of it in water has no strong, clear peak between 0.5 and 5 eV, but rises to 52 μm² per μm³ by 5 eV. The sphere's plasmon needs ε₁ near −3.5 and a small ε₂.", "From 4.77 eV to 5.34 eV, ε₁ is negative for one polarisation and positive for another, and that is the widest of several such stretches. But to count as hyperbolic it has to be larger in size than ε₂ in both, and no such range is 0.05 eV wide. Within that stretch it comes nearest at 4.93 eV, where ε is 1.5 + 8.5i across c and −1.6 + 9.4i along c."]}, "run_times": {"this_property": ["r²SCAN single point with independent-particle optics (10 atoms, 294 k-points, 147-point k-mesh for the optics, 172 bands, k·p interpolation between the k-points): 96 s on 4 vCPUs (Intel Xeon)."]}}